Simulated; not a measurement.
{"formula": "Fe3S8", "space_group": "R-3", "property": "band gap", "method": {"name": "HSE06, without phonons or spin–orbit coupling", "program": "The DFT code, with its own PAW data", "known_error": "In our tests on 44 magnetic insulators of 3d metals, HSE06 missed the measured gap, mostly an edge of absorption, by 0.7 eV on average, and was usually too wide."}, "notes": ["HSE06 can open a false gap in a magnetic chalcogenide, pnictide or intermetallic compound of V, Cr, Fe, Co or Ni that is really a metal, or make a real gap far too wide: in one of our tests three times the measured one.", "The remaining notes are on the crystal's structure and ground state.", "Without a U, r²SCAN can turn an insulating sulfide or selenide with moments into a metal, as r²SCAN did GaV₄S₈ in our tests, though most such metals had no gap in HSE06 either.", "r²SCAN can give a metal moments that are too large, or that the real one lacks, and can choose the wrong order."], "structure": {"cell": {"a": 7.786, "c": 9.434}, "sites": [["Fe", "9d", 0.5, 0, 0.5], ["S", "6c", 0, 0, 0.115], ["S", "18f", 0.0204, 0.2726, 0.3654]], "relaxed_in": "r²SCAN", "starting_structure": "a calculated one from the Alexandria database"}, "values": {"band_gap_eV": 0.75, "gap_type": "between opposite spins", "least_direct_gap_eV": null, "sizes_of_the_largest_moments_within_atomic_spheres_μB": {"Fe": 1.1}}, "ground_state": {"method": "r²SCAN", "program": "dft", "energy_above_hull_meV_per_atom": 77, "band_gap_eV": 0.0, "magnetic_order": "ferromagnetic"}, "notes_on_the_results": {"notes": ["The valence top is in the minority spin, and the conduction bottom in the other.", "By itself the majority spin has a gap of 1.08 eV, and the minority spin one of 0.84.", "The band edges were sought over the whole zone, but the least direct gap wasn't.", "HSE06's state is the lowest that the DFT code found in a search among other orbitals, spin states and valences, in the ground state's cell and magnetic order.", "It lies 22 meV per atom below the state that HSE06 reaches without a search, which has no gap.", "Atoms of Fe whose moments are alike in size in r²SCAN, at about 0.55 μB, have from 0.01 to 1.10 μB in it.", "Its electrons have less symmetry than the structure, which wasn't relaxed in that state.", "A distortion would probably widen the gap.", "The DFT code warns that a still lower state of the electrons may exist.", "The search can miss a lower state, and doesn't try orders of the charges or orbitals that need a larger cell.", "The gap is from a k-mesh of 108 points, and changes by under 1% on one of 256.", "The structure was relaxed as a metal's, since r²SCAN leaves it no gap."]}, "run_times": {"this_property": ["HSE06 single point (11 atoms, 108 k-points, spin-polarised): 42 s on 16 vCPUs (Intel Xeon).", "HSE06 search for a lower state of the electrons (11 atoms, 108 k-points, spin-polarised): 21 min on 16 vCPUs (Intel Xeon).", "HSE06 single point with a search for the band edges (11 atoms, 108 k-points, spin-polarised): 72 s on 16 vCPUs (Intel Xeon).", "HSE06 single point with a search for the band edges, on a denser k-mesh (11 atoms, 256 k-points, spin-polarised): 3.7 min on 16 vCPUs (Intel Xeon).", "Together these used 7.0 vCPU-hours."]}}